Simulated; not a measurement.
{"formula": "PtC2N2H8Cl2", "space_group": "P-1", "property": "relaxed structure and formation energy", "method": {"name": "r²SCAN+rVV10", "program": "dft", "known_error": "On molecular and organic crystals with hydrogen in our tests, none with a Hubbard U, it put 14 formation energies 0.1 eV per atom below their measured enthalpies, and made volumes 5% too small, on average. Its competing phases and elements may have used any of our builds. Put on one zero, their energies agreed within 0.13 meV per atom in nine of ten, but about one magnetic run in fifty ended in another state."}, "notes": ["The values with spin–orbit coupling rest on a further run, with no atom moved. All the others leave it out.", "The hull is built from a list of measured and predicted phases of these elements, in the same method. Most of those were relaxed by a learned potential and then loosely by DFT, which in a few left the potential's cell as it was.", "In our tests the cohesive energies of 22 transition metals missed by 0.4 eV per atom on average, and a compound carries its elements' errors in proportion.", "The formation energy leaves out zero-point energy, which matters with so much hydrogen, and in our tests those of compounds rich in N–H bonds lay 0.06 to 0.19 eV per atom below their measured enthalpies.", "The cohesive energy is relative to free atoms, and not to free molecules.", "An organic compound can lie far above the hull and still keep, since its bonds change only over high barriers.", "A label such as N1 counts that element's sites, in the structure's order.", "The formation energy is relative to N₂ molecules, H₂ molecules, fcc Pt, graphite and Cl₂ molecules.", "Our list of phases has no other structure of this formula, so none was compared.", "In a crystal of molecules, the gap in r²SCAN+rVV10 was typically 35 to 45% narrower than by G₀W₀ in our tests."], "values": {"formation_energy_eV_per_atom": -0.407, "energy_above_hull_meV_per_atom": 158, "cohesive_energy_eV_per_atom": 3.9, "band_gap_eV": 2.09, "gap_is_direct": true, "least_direct_gap_eV": 2.09, "density_g_per_cm3": 3.61, "volume_Å3_per_atom": 9.99, "magnetic_order": "none", "formation_energy_with_spin_orbit_eV_per_atom": -0.403, "band_gap_with_spin_orbit_eV": 2.01, "least_direct_gap_with_spin_orbit_eV": 2.01, "dimensions_of_bonding": 0, "is_polar": false, "nearest_neighbours_Å": {"N–H": 1.02, "H–C": 1.09, "N–Pt": 2.04, "Pt–Cl": 2.33}, "neighbours": {"N1 and N2": "2 H at 1.02 Å (108 to 109° apart), 1 C at 1.49 Å and 1 Pt at 2.04 Å (C–N–Pt 109°)", "H1, H2, H3 and H4": "1 C at 1.09 Å", "H5": "1 N at 1.02 Å, facing 1 Cl at 2.46 Å (N–H···Cl 138°)", "H6, H7 and H8": "1 N at 1.02 Å, facing 1 Cl at 2.51 to 2.60 Å (N–H···Cl 133 to 150°)", "Pt": "2 N at 2.04 Å (84° apart) and 2 Cl at 2.33 Å [PtN₂Cl₂ square, angles 84 to 93°]", "C1 and C2": "2 H at 1.09 Å (109° apart), 1 N at 1.49 Å and 1 C at 1.51 Å (N–C–C 108°)", "Cl1 and Cl2": "1 Pt at 2.33 Å"}, "shortest_distances_of_other_pairs_Å": {"Pt–Pt": 3.35}, "lowest_mixture_of_other_formulas": [{"formula": "NH4Cl", "space_group": "P-43m", "share_of_atoms": 0.8, "formation_energy_eV_per_atom": -0.706, "structure_is_from": "the Materials Project"}, {"formula": "C", "share_of_atoms": 0.133}, {"formula": "Pt", "share_of_atoms": 0.067}], "energy_above_that_mixture_meV_per_atom": 158}, "measured": ["Measured at 294 K: a = 6.549 Å, b = 6.918 Å, c = 8.040 Å, α = 83.22°, β = 68.64° and γ = 68.70° (Ellis and Hambley, Acta Crystallographica C, 1994; COD 2010331). The relaxed volume is 5.2% smaller. In the measured cell, the relaxed fractional coordinates put every atom but H within 0.13 Å of its measured place, and every H within 0.34 Å. A measured place of H is often rough, above all where it was found with X-rays, which hardly see H and put it too near the atom that it is bonded to.", "Measured: volume 10.53 Å³/atom (294 K, diffraction)."], "structure": {"cell": {"a": 6.488, "b": 6.724, "c": 7.981, "alpha": 83.32, "beta": 68.45, "gamma": 67.8}, "sites": [["N", "2i", 0.2236, 0.207, 0.1376], ["N", "2i", 0.2539, 0.6915, 0.763], ["H", "2i", 0.024, 0.4593, 0.3291], ["H", "2i", 0.099, 0.9457, 0.6199], ["H", "2i", 0.1723, 0.2145, 0.417], ["H", "2i", 0.2722, 0.7038, 0.4895], ["H", "2i", 0.3201, 0.0466, 0.1388], ["H", "2i", 0.3397, 0.2859, 0.0816], ["H", "2i", 0.3451, 0.5291, 0.7482], ["H", "2i", 0.3684, 0.7663, 0.7531], ["Pt", "2i", 0.0109, 0.2462, 0.9911], ["C", "2i", 0.0726, 0.2856, 0.3266], ["C", "2i", 0.1454, 0.772, 0.6216], ["Cl", "2i", 0.2593, 0.7054, 0.1512], ["Cl", "2i", 0.3349, 0.1648, 0.7207]], "relaxed_in": "r²SCAN+rVV10", "before_relaxation": {"source": "a measured one from the Crystallography Open Database", "space_group": "P-1", "cell": {"a": 6.549, "b": 6.918, "c": 8.04, "alpha": 83.22, "beta": 68.64, "gamma": 68.7}, "sites": [["N", "2i", 0.2124, 0.204, 0.1409], ["N", "2i", 0.2543, 0.6871, 0.7682], ["H", "2i", 0.046, 0.4182, 0.3389], ["H", "2i", 0.1331, 0.8983, 0.6015], ["H", "2i", 0.1511, 0.1911, 0.4051], ["H", "2i", 0.2608, 0.6707, 0.5186], ["H", "2i", 0.3048, 0.0579, 0.1394], ["H", "2i", 0.3157, 0.2833, 0.0903], ["H", "2i", 0.3395, 0.5389, 0.7578], ["H", "2i", 0.3591, 0.7601, 0.758], ["Pt", "2i", 0.009, 0.2449, 0.9908], ["C", "2i", 0.0703, 0.273, 0.3265], ["C", "2i", 0.1536, 0.753, 0.6255], ["Cl", "2i", 0.2533, 0.7024, 0.1545], ["Cl", "2i", 0.3306, 0.1575, 0.7283]]}}, "notes_on_the_results": {"notes": ["DFT reaches this structure both by itself and after a learned potential has taken the relaxation's first steps. No distortion of lower symmetry was looked for, except any that an order of spins or orbitals brings, so the crystal may be unstable against one.", "Its volume ends 5% smaller than in the measured structure from which it began. The calculation leaves out thermal and zero-point expansion.", "The strongest bonds, judged by their lengths, form separate PtC₂N₂H₈Cl₂ groups, and the shortest contact between those is H–H at 2.35 Å. Between atoms other than H it is N–Cl at 3.28 Å.", "No moments survive from a start with parallel spins.", "The band gap is direct, at a point near k = (0.35, 0, 0.24). The valence bands are as high at Γ, to within 0.01 eV. Here k is in the reciprocal axes of the conventional cell."]}, "run_times": {"relaxation_and_ground_state": ["The learned potential PET-MAD, first guess at the structure, which DFT may not use (30 atoms): 26 s on 4 vCPUs (AMD EPYC).", "r²SCAN+rVV10 single point, 3 runs (30 atoms): from 4 s (3×3×3 k-mesh) to 18 s (36 k-points, spin-polarised) on 16 vCPUs, summing to 32 s.", "r²SCAN+rVV10 relaxation, 4 runs (30 atoms): from 7 s (18 k-points, 7 steps) to 13 s (36 k-points, 11 steps) on 16 vCPUs (AMD EPYC), summing to 37 s.", "r²SCAN+rVV10 single point with band energies, 4 runs (30 atoms, 36 k-points): from 4 s (bands at 23 k-points) to 7 s (bands at 30 k-points) on 16 vCPUs, summing to 22 s.", "r²SCAN+rVV10+SOC single point with band energies (30 atoms, 3×3×3 k-mesh, bands at 15 k-points): 8 s on 16 vCPUs (AMD EPYC).", "Together these used 28 vCPU-minutes."]}}